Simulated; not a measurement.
{"formula": "LaRhIr2Ga4", "space_group": "R-3m", "property": "orbital make-up of the electronic states", "method": {"name": "r²SCAN, with Löwdin's projections of the states", "program": "our DFT code", "known_error": "In our tests on 61 crystals, our DFT code and VASP agreed within 0.05 eV on a centre and 1 point on a share nine times in ten, but another choice of orbitals often changes a share by 10 to 60% of itself, and typically moves a centre by 0.1 eV, or by 0.3 for an early metal's d and 0.7 for a metal's p."}, "notes": ["Our DFT code projects the states on free atoms' orbitals, made orthogonal by Löwdin's method, and our own script averages over energy, so counts and shares are approximate.", "A shell's centre is the mean energy of the middle 80% of its filled states, over all its element's atoms, and its marks are the means around their 10% and 90% points. Its count includes its share of the bonds, so a formally empty shell has one too.", "Energies are from the Fermi level, and states are counted down to −12 eV, or −17 for La 5d, Ga 4s and Ga 4p. A shell may have gaps between its marks, so its centre is a mean and needn't be a level. Weight in a distant band can pull a mark far out, and the centre too.", "Densities of states are of both spins, and are converged to about 5%, except beside narrow peaks and in dips. Those at the Fermi level are averaged over about 0.1 eV, so beside a steep edge they take in its tail.", "The rest of the states lies in shells that aren't named, such as most elements' outer s, or in no orbital, as between the atoms. Most metals' empty p shells aren't projected on, so their neighbours' counts and shares take in part of that weight.", "The d shell of La is wide enough to take in part of the neighbours' states, so its weight in the filled states and at the Fermi level can be too high.", "The f shell of La is empty in the free atom, so its count is mixed in from other states, and its weight in the filled states and at the Fermi level depends much on the projection.", "These states are calculated without spin–orbit coupling, which would split Ir 5d."], "structure": {"cell": {"a": 4.235, "c": 26.77}, "sites": [["La", "3a", 0, 0, 0], ["Rh", "3b", 0, 0, 0.5], ["Ir", "6c", 0, 0, 0.2315], ["Ga", "6c", 0, 0, 0.1324], ["Ga", "6c", 0, 0, 0.4051]], "relaxed_in": "r²SCAN", "starting_structure": "a calculated one from the Alexandria database"}, "values": {"filled_shells": {"La 5d": {"electrons_per_atom": 2.1, "centre_eV": -2.12, "lower_mark_eV": -6.4, "upper_mark_eV": -0.3}, "La 4f": {"electrons_per_atom": 0.1, "centre_eV": -1.54, "lower_mark_eV": -4.4, "upper_mark_eV": -0.2}, "Rh 4d": {"electrons_per_atom": 8.4, "centre_eV": -2.9, "lower_mark_eV": -5.8, "upper_mark_eV": -1.2}, "Ir 5d": {"electrons_per_atom": 8.1, "centre_eV": -2.8, "lower_mark_eV": -5.3, "upper_mark_eV": -1.1}, "Ga 4s": {"electrons_per_atom": 1.0, "centre_eV": -7.17, "lower_mark_eV": -9.8, "upper_mark_eV": -2.9}, "Ga 4p": {"electrons_per_atom": 2.1, "centre_eV": -3.84, "lower_mark_eV": -8.3, "upper_mark_eV": -0.9}}, "states_at_the_fermi_level_per_eV_per_atom": 0.36, "mean_states_per_eV_per_atom_in_ranges_from_the_fermi_level": {"−1.5 to 0 eV": 0.56, "−0.3 to 0 eV": 0.36, "0 to 0.3 eV": 0.3, "0 to 1.5 eV": 0.43}, "shares_at_the_fermi_level_percent": {"Ga 4p": 30, "Ir 5d": 26, "La 5d": 20, "Rh 4d": 12, "La 4f": 3, "Ga 4s": 2, "the rest": 6}, "states_at_the_fermi_level_per_eV_per_atom_of_its_element": {"La 5d": 0.57, "La 4f": 0.095, "Rh 4d": 0.36, "Ir 5d": 0.37, "Ga 4s": 0.014, "Ga 4p": 0.22}}, "ground_state": {"method": "r²SCAN", "program": "our DFT code", "energy_above_hull_meV_per_atom": 69, "magnetic_order": "none"}, "notes_on_the_results": {"notes": ["Within 1.5 eV of the Fermi level the density of states, per eV and atom and averaged over about 0.1 eV, is highest (0.89) at the lower end of that range. Within 1.5 eV of the Fermi level it is lowest (0.27) at +0.15 eV."]}, "run_times": {"this_property": ["Our DFT code, r²SCAN single point with density of states (8 atoms, 10×10×10 k-mesh, 18×18×18 k-mesh for the density of states): 24 s on 16 vCPUs (AMD EPYC)."]}}